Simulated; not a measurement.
{"formula": "SrHfO3", "space_group": "I4/mcm", "property": "vacancy", "of": {"defect": "O vacancy", "site": ["O", "4a", 0, 0, 0.25], "charge": 0}, "method": {"name": "r²SCAN supercell, relaxed in a fixed cell", "program": "dft", "known_error": "In 25 pure metals the vacancy's energy was 0.3 eV from the measured one on average and up to 1.1 eV off, and O's in twelve oxides 0.8 eV and up to 1.9; no alloy or metallic compound was checked, and of magnetic compounds only two oxides, whose O vacancies were 0.3 and 0.9 eV too high."}, "notes": ["It is in a supercell of 60 atoms that repeats every 10.0 Å.", "In the compound the chemical potential of O is at most its element's, and wherever it is lower, the vacancy costs less by as much.", "Only the neutral defect was calculated, though in a crystal with a gap a charged one may cost less.", "An element's sites are numbered in the order in which the structure lists them.", "The values leave out spin–orbit coupling.", "The remaining notes are on the crystal's structure and ground state.", "A real form can lie above another if it is made at high pressure or temperature. DFT can also misrank two forms, as r²SCAN puts rutile above anatase, and hcp Co above bcc.", "The gap in r²SCAN is typically 20 to 30% too narrow, by our tests.", "With spin–orbit coupling a gap in r²SCAN is usually too narrow, so it needn't be nearer the real one than the gap without."], "caution": "The crystal's structure or ground state is in some doubt; see the notes after the results.", "values": {"formation_energy_with_its_atom_put_in_its_element_eV": 7.1, "element_as": "O₂ molecules", "change_of_net_moment_muB": 0.0}, "structure": {"cell": {"a": 5.742, "c": 8.295}, "sites": [["Sr", "4b", 0, 0.5, 0.25], ["Hf", "4c", 0, 0, 0], ["O", "4a", 0, 0, 0.25], ["O", "8h", 0.1958, 0.6958, 0]], "relaxed_in": "r²SCAN", "starting_structure": "a calculated one from the Materials Project"}, "ground_state": {"method": "r²SCAN", "program": "dft", "energy_above_hull_meV_per_atom": 7, "magnetic_order": "none"}, "notes_on_the_results": {"notes": ["Of the sites that DFT relaxed, the cheapest is O1.", "Relaxing moves the nearest atoms: 2 Hf by 0.01 Å inwards on average. The distances that shorten by 0.4 Å or more, to under 3.6 Å, are 2 O–O from 4.06 to 3.59 Å.", "The crystal's gap in r²SCAN is 4.70 eV, and the vacancy leaves 2.0 electrons in it, about 3.2 eV above the valence band.", "The vacancy is set against the supercell relaxed without it, which lies 0.12 eV under the undistorted crystal. A learned potential (PET-OMat) gave DFT its first guesses. It finds the crystal itself ready to distort, as DFT does, so it didn't look for other minima, and one may be lower. Also relaxed: O2, 0.03 eV higher (its largest move is O's 0.28 Å and its highest filled level lies about 3.3 eV above the valence band).", "The remaining notes are on the crystal's structure and ground state.", "The crystal lies 7 meV per atom above another structure of this formula, one from the Materials Project in space group Pnma."]}, "run_times": {"this_property": ["The learned potential PET-OMat, relaxations of a supercell with a vacancy (59 atoms, 2 defect positions): 36 s on 16 vCPUs (Intel Xeon).", "r²SCAN relaxation in a fixed cell, 3 runs (8 k-points): from 38 s (60 atoms, 5 steps) to 56 s (59 atoms, 8 steps) on 16 vCPUs (AMD EPYC), summing to 2.4 min.", "r²SCAN single point, 7 runs: from 39 s (59 atoms, 8 k-points, spin-polarised) to 64 s (59 atoms, 3×3×3 k-mesh) on 16 vCPUs (AMD EPYC), summing to 6.2 min.", "r²SCAN single point, 4 runs: from 7 s (10 atoms, 48 k-points) to 65 s (59 atoms, 8 k-points) on 4 vCPUs (Intel Xeon), summing to 2.4 min.", "Together these used 2.6 vCPU-hours.", "Its runs, timed or not, include those on the perfect crystal, but not any shared ones behind its element's energy."]}}